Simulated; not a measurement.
{"material": "amorphous Si₅₃Mg₃₉B₈ oxynitride with 27% N", "nominal_atomic_percent": {"B": 3.36, "Mg": 16.36, "N": 15.67, "O": 42.37, "Si": 22.24}, "how_its_cells_were_made": "The learned potential PET-MAD-S 1.6 cooled 6 melts of about 98 atoms (starting temperature 3900 to 4400 K) at 110 to 120 K/ps, with its pressure corrected to DFT's, to 45% of their starting temperature, and then to 300 K in a few ps. VASP, in r²SCAN+rVV10 without spin, then relaxed each glass's atoms and volume at 0 K. Springs kept the hot anions from pairing. So fast a quench leaves more disorder than a real glass has, and the composition may really crystallise or unmix.", "cell": "Number 6 of 6. One cell's values scatter about the glass's.", "atoms_in_the_cell": {"B": 3, "Mg": 16, "N": 15, "O": 42, "Si": 22}, "structure": {"method": "A learned potential's quench, last relaxed in r²SCAN+rVV10 by our DFT code.", "cubic_cell_side_angstrom": 10.448, "positions_angstrom": {"B": [[5.26, 4.42, 2.8], [3.61, 8.22, 1.74], [2.93, 3.29, 8.76]], "Mg": [[3.91, 2.22, 3.48], [2.36, 5.65, 7.32], [6.62, 7.58, 8.94], [9.62, 0.13, 1.91], [2.63, 5.56, 0.38], [10.11, 1.8, 4.76], [1.16, 8.59, 1.23], [0.51, 7.33, 5.36], [7.12, 0.47, 6.6], [2.29, 1.74, 6.99], [7.55, 3.28, 9.11], [10.07, 4.36, 7.84], [5.07, 1.77, 9.3], [8.16, 6.36, 5.85], [0.42, 1.83, 10.21], [2.94, 5.88, 3.48]], "N": [[8.6, 1.94, 6.12], [3.65, 7.25, 7.06], [8.9, 5.64, 2.44], [2.75, 7.85, 2.82], [2.75, 9.95, 7.52], [9.43, 8.46, 1.79], [9.69, 8.15, 9.48], [7.44, 6.86, 0.44], [7.72, 3.87, 0.56], [7.79, 4.51, 4.87], [3.06, 0.2, 3.34], [0.1, 3.82, 3.93], [3.17, 4.65, 9.0], [0.59, 0.77, 6.43], [5.04, 8.25, 1.45]], "O": [[3.01, 8.89, 0.64], [4.74, 0.39, 0.04], [4.15, 4.34, 3.52], [1.13, 0.25, 1.18], [5.75, 3.14, 2.42], [7.09, 9.64, 5.13], [8.05, 4.25, 7.51], [5.85, 5.61, 2.46], [1.91, 4.96, 2.1], [2.1, 2.42, 2.64], [2.03, 2.39, 9.11], [1.3, 6.93, 0.22], [3.93, 2.61, 7.82], [9.82, 2.36, 8.5], [7.38, 9.36, 10.24], [7.08, 1.25, 1.21], [1.84, 5.81, 5.08], [7.14, 7.67, 2.96], [0.22, 8.55, 6.97], [8.87, 10.27, 7.75], [7.0, 1.29, 8.97], [0.14, 3.15, 1.15], [5.62, 3.62, 9.43], [9.55, 5.49, 10.06], [9.23, 0.64, 0.06], [4.52, 8.74, 4.59], [6.16, 2.7, 6.37], [9.28, 7.49, 4.46], [0.24, 0.65, 3.42], [1.28, 3.72, 6.56], [3.68, 2.32, 5.41], [0.71, 6.03, 8.24], [4.48, 4.8, 6.3], [10.01, 5.54, 6.04], [5.69, 5.95, 8.26], [8.35, 2.82, 2.92], [1.81, 8.92, 5.12], [4.77, 8.56, 9.13], [5.4, 9.4, 6.94], [8.08, 7.72, 7.46], [4.61, 5.88, 0.27], [6.09, 7.05, 5.83]], "Si": [[3.96, 8.81, 7.64], [4.82, 5.0, 9.41], [8.55, 8.26, 0.34], [8.82, 4.29, 3.57], [8.75, 7.35, 2.97], [1.01, 3.66, 2.36], [4.6, 3.17, 6.37], [5.86, 8.73, 5.47], [7.23, 2.8, 1.72], [9.66, 1.28, 7.3], [7.66, 0.56, 10.27], [0.71, 4.64, 5.34], [3.06, 9.11, 3.97], [1.4, 9.72, 6.55], [4.97, 6.29, 6.79], [9.3, 8.68, 7.89], [7.71, 3.41, 6.14], [6.2, 7.04, 1.76], [1.67, 0.79, 2.63], [8.41, 5.35, 0.8], [0.16, 6.67, 9.59], [4.53, 9.29, 0.13]]}}, "density": {"method": "The volume that VASP's r²SCAN+rVV10 gave after the learned potential's quench.", "known_error": "It was 4% from the measured density (root mean square) in 45 oxide glasses and dense films.", "g_per_cm3": 2.8}, "thermal_conductivity": {"method": "Calculated by the harmonic theory of Allen and Feldman, in r²SCAN+rVV10 without spin, by our plane-wave PAW DFT code. That relaxed the cell's atoms again at its volume, to 0.003 eV/Å, and found its force constants by perturbation theory, at 500 eV and Γ. They were interpolated to 4×4×4 wavevectors, with the long-ranged forces of the Born charges. A mode's diffusivity sums its couplings to the others by the heat flux, and we gave that sum's delta function a Gaussian's standard deviation of 1.5 meV, which is four spacings of the lower half of the modes. The modes have Bose–Einstein statistics, and the structure is frozen at every temperature. Anharmonicity, the long free paths of sound waves, any electrons' heat and a film's interfaces are left out.", "known_error": "It usually reads low, and it failed its check on films. For about 55 bulk oxide glasses at room temperature, it gave a median 0.8 of the measured value, and 0.65 to 1.1 for eight in ten. About a quarter of those were measured as diffusivities, which we multiplied by our own heat capacities. For 19 oxide and nitride films the median was 0.8 too, but that range was 0.5 to 1.6, and it predicted the changes between one laboratory's films no better than assuming none. In–Zn and In–Ga–Zn oxides read 0.45 to 0.75, and no oxide of Hf or Zr could be checked. Other temperatures are nearly unchecked, and the cold values can be much lower still, as Si₃N₄'s was at 100 K.", "at_300_k_w_per_m_k": 1.03, "along_x_y_and_z_at_300_k_w_per_m_k": [1.0, 1.08, 1.0], "by_temperature_w_per_m_k": {"100 K": 0.458, "150 K": 0.679, "200 K": 0.835, "250 K": 0.946, "300 K": 1.03, "400 K": 1.13, "500 K": 1.2, "600 K": 1.23}}, "dielectric_response": {"method": "Perturbation theory in r²SCAN+rVV10 by our DFT code, on a shifted 2×2×2 mesh, with the ions' part from the harmonic modes at Γ. One soft mode can dominate that part in a cell.", "known_error": "These weren't themselves checked against measurements. In 356 oxide cells both constants were a median 2% above those of a method in VASP, whose static constant erred by about 25% against measured oxides. That one was 1.6 to 1.8 times too high for five of nine films with much La or Zr, and only 0.4 to 0.6 of the four highest measured constants, those of Nb₂O₅, SrTa₂O₆, LaLuO₃ and a bismuth borate.", "electronic_dielectric_constant": 2.89, "static_dielectric_constant": 7.4, "mean_born_charges_e": {"B": 1.96, "Mg": 2.07, "N": -2.11, "O": -1.79, "Si": 3.07}}, "run_times": ["r²SCAN+rVV10 relaxation, perturbation theory with a field and Allen–Feldman sums in our DFT code (98 atoms): 451 s on 16 vCPUs (AMD EPYC)."]}